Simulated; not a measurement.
{"film": "amorphous In–Ga–Zn oxide (In:Ga:Zn = 1:4:1)", "defect": "an oxygen vacancy", "method": "Plane-wave PAW DFT in VASP 6.6.1, with the potentials In_d, Ga_d_GW, Zn, O and H, at 450 eV, in a periodic amorphous cell of about 72 metal atoms, made self-consistent at the one k-point (¼, ¼, ¼). Each run begins with a rough one in PBEsol, which in a charged cell gives a BRMIX warning, as it starts from neutral atoms. Every run is a single point at a structure that r²SCAN relaxed in our DFT code, in a cell that a learned potential had quenched. A defect's structure is a minimum from a search about one site. It needn't be the lowest there, nor its charge the stable one. The cell has one defect for about 100 O, and a uniform background cancels any charge. Its O are matched to the perfect film's by the least movement, which also names any vacant site, and a distance from the defect is from the nearest of that site and its H. r²SCAN and LAK are meta-GGAs, and HSE06 is a screened hybrid. A shift is a core electron's binding energy, as XPS sees it, less its element's mean in the perfect cell. An initial-state shift has no hole, and is that of the depth of r²SCAN's 1s level, for the metals too. A shift with the hole comes from the cost in total energy of taking an electron from one atom's O 1s, In 3d, Ga 2p or Zn 2p shell and out of the cell, while the valence electrons relax, without spin, and the atoms and the other core electrons are held. That cost less the 1s level's depth is set against its mean over eight O, or two atoms of that metal, drawn at random from the perfect cell, and the difference is added to the initial-state shift. A defect's cell is aligned with the perfect one on the levels of the half of the atoms that lie furthest from the defect. The atoms described are any hydroxyl's O, the nearest metal to any H on metal and, where electrons are trapped, the nearby metal or pair of metals whose spheres gain most s electrons in r²SCAN. Beside an H, those must also match the metals that hold the electrons in our DFT code. If that leaves no O or no metal, the most changed one is added, which is that within 4 Å whose 1s level the defect moves most, up or down. In, Ga and Zn count as bonded to O within 2.65, 2.35 and 2.5 Å, and to H within 2.45, 2.2 and 2.25, and H to O within 1.3.", "film's_making": "The film is modelled by 8 cubic, periodic and stoichiometric cells of 174 atoms, with no surface and no hydrogen of their own. A learned potential cooled each from a melt, at 10 K/ps from 1,900 to 700 K, at no pressure. r²SCAN relaxed the cells to zero pressure, though a cube keeps a shear stress of about 1 GPa, and aged them: it put a vacancy (neutral, and +2) or a proton at each O, or a hydride beside each metal atom, relaxed, undid that and relaxed again, and kept any form that was over 0.04 eV lower with no O–O or metal–metal bond. A wider search can still find lower ones. A sputtered or ALD film isn't made so, and its structure may differ.", "known_errors": "An initial-state shift can have the wrong sign beside a defect: in our first 450 or so defects, r²SCAN's hole added 0.4 to 1.0 eV at a hydroxyl, and took 0.3 to 1.0 eV from a metal with trapped electrons, 0.2 ± 0.1 from a hydride's metal and 0.1 ± 0.2 from an O beside a vacancy. Beside a charged defect that was alone, with no free carriers, the shifts would be roughly 0.2 eV higher for each positive charge and lower for each negative one, which can be 100% of them, and that isn't added. The few drawn atoms leave the zero of the shifts with a hole unsure by about 0.04 eV, or 8% of a shift of 0.5 eV. In five defects' cells, a cutoff of 600 eV or four k-points moved r²SCAN's shifts by at most 0.01 eV, or 2% of their mean size. Between gases, such shifts were within about 5% of those of PySCF with all electrons, though each metal had only two or three gases. No larger cell was tried, and no second code has repeated a film.", "lab_check": "Against hydroxyls' measured O 1s shifts in eight crystalline hydroxides and oxyhydroxides, r²SCAN's were 14% (0.16 eV) off on average, mostly too small, which passes our bar of 25%. LAK's and HSE06's were 12% off. In amorphous InGaZnO₄, ZnGa₂O₄ and ZnAl₂O₄, seven separations of O 1s from a metal's line, less the same in that metal's own oxide, were 92% (0.23 eV) off in r²SCAN, which misses that bar, though the sources themselves scatter by 0.1 to 0.3 eV. The shifts of metal–metal bonds in GaSe and InSe had the right sign and were 33% too small, but are too few for a test. No shift at a vacancy or a hydride was checked.", "series": "XPS shifts: oxygen vacancies in amorphous In–Ga–Zn oxide (In:Ga:Zn = 1:4:1)", "cell": {"name": "cell 7, site 128", "atoms_with_no_defect": "In12 Ga48 Zn12 O102", "side_Å": 12.89, "film's_density_g/cm³": 5.53}, "charge": "+2", "metals_about_the_vacant_site_in_the_perfect_film": "Ga2Zn", "atoms_within_4_Å_of_the_defect_or_described_below,_by_their_numbers_in_this_cell,_xyz_in_Å": "the vacant site: 0.00 0.00 0.00; Ga 34: -1.58 -1.43 -0.21; O 84: -1.63 -0.28 -1.65; Ga 21: -1.30 1.48 -1.30; O 96: 0.87 2.08 0.87; O 105: -0.05 -2.54 -0.15; O 139: -1.79 1.75 0.53; Ga 15: 1.75 -2.13 -0.18; O 121: -2.29 -0.78 1.38; O 73: 2.28 -1.04 1.31; O 114: 0.17 2.23 -1.98; Ga 18: 1.48 2.50 -0.84; O 116: 2.27 -1.17 -1.66; Zn 64: 2.21 1.26 1.91; Ga 42: -0.66 3.03 1.38; Ga 40: -3.18 0.87 1.40; O 95: 3.19 1.95 -0.80; O 100: -2.63 -2.75 -0.87; O 99: 0.31 -2.07 3.38; Ga 48: 2.00 -1.44 3.14", "atoms": [{"line": "O 1s of atom 84", "is": "the most changed O within 4 Å", "neighbours_(and_how_many_O_each_metal_has)": "Ga at 1.83 Å (4 O), Ga at 1.85 Å (4 O), In at 2.24 Å (5 O)", "from_the_defect_Å": 2.34, "in_the_perfect_film": "Ga at 1.85 Å (5 O), Ga at 1.93 Å (5 O), In at 2.11 Å (5 O)", "moved_from_there_Å": 0.24, "initial-state_shift_in_r²SCAN_eV": 0.49, "of_which_the_change_from_the_perfect_film_eV": 0.91, "shift_with_the_hole_eV": {"r²SCAN": 0.55, "LAK": 0.57, "HSE06": 0.57}}, {"line": "Ga 2p of atom 34", "is": "the most changed metal within 4 Å", "neighbours": "O at 1.81, 1.85, 1.86 and 1.89 Å; nearest metal In at 2.94 Å", "from_the_defect_Å": 2.14, "in_the_perfect_film": "O at 1.89, 1.90, 1.93, 1.94 and 1.97 Å; nearest metal Ga at 2.79 Å", "moved_from_there_Å": 0.28, "initial-state_shift_in_r²SCAN_eV": 0.26, "of_which_the_change_from_the_perfect_film_eV": 0.76, "shift_with_the_hole_eV": {"r²SCAN": 0.34, "LAK": 0.31, "HSE06": 0.36}}], "other_atoms_within_4_Å": {"columns": "the atom (and its neighbours), its distance from the defect in Å, its initial-state shift in r²SCAN, and the change in that from the perfect film, in eV", "rows": ["Ga 21 (4 O, was 5 O) 2.36 0.02 0.46", "O 96 (Ga2Zn) 2.42 0.12 0.04", "O 105 (InGa2) 2.54 0.62 0.61", "O 139 (Ga3) 2.56 0.30 0.32", "Ga 15 (4 O) 2.76 0.28 0.23", "O 121 (Ga3) 2.79 0.80 0.50", "O 73 (InGa2Zn) 2.83 1.09 0.07", "O 114 (Ga2) 2.99 -0.40 0.26", "Ga 18 (4 O) 3.03 -0.07 0.07", "O 116 (Ga2Zn) 3.05 0.17 0.09", "Zn 64 (5 O, was 4 O) 3.18 1.11 0.40", "Ga 42 (5 O) 3.39 0.15 0.10", "Ga 40 (4 O) 3.58 0.55 0.20", "O 95 (Ga2Zn) 3.82 0.14 0.05", "O 100 (InGa2) 3.91 -0.27 0.43", "O 99 (Ga3) 3.98 0.35 0.07", "Ga 48 (4 O) 3.99 0.23 -0.21"]}, "initial-state_shifts_in_r²SCAN_of_the_cell's_101_O": {"mean_change_from_the_perfect_film_of_the_11_within_4_Å_eV": 0.3, "greatest_eV": {"here": 1.33, "at_the_same_sites_in_the_perfect_film": 1.22}, "number_over_+0.8_eV": {"here": 3, "at_the_same_sites_in_the_perfect_film": 3}}, "rough_addition_to_the_shifts_beside_the_defect_if_it_were_alone,_with_no_background_or_free_carriers,_as_a_point_charge_in_the_film's_calculated_static_permittivity_eV": 0.44, "mean_seconds_for_one_hole_on_16_vCPUs,_with_the_last_two_starting_from_r²SCAN's_orbitals": {"the start in PBEsol": 398, "r²SCAN": 585, "LAK": 524, "HSE06": 3084}, "run_times": ["r²SCAN ground state, with core levels and field gradients, in VASP, 2 runs (173 to 174 atoms): 768 to 881 s each on 16 vCPUs (AMD EPYC, Intel Xeon).", "single points with a core hole in r²SCAN, then LAK, then HSE06, in VASP, 2 runs (173 atoms): 4,397 to 4,789 s each on 16 vCPUs (AMD EPYC).", "LAK ground state, with core levels and field gradients, in VASP (173 atoms): 967 s on 16 vCPUs (AMD EPYC).", "HSE06 ground state, with core levels and field gradients, in VASP (173 atoms): 3,677 s on 16 vCPUs (AMD EPYC)."]}